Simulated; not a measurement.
{"formula": "C11H13Cl2N3O8", "space_group": "P2_1", "property": "relaxed structure and formation energy", "method": {"name": "r²SCAN+rVV10", "program": "dft", "known_error": "On molecular and organic crystals with hydrogen in our tests, none with a Hubbard U, it put 14 formation energies 0.1 eV per atom below their measured enthalpies, and made volumes 5% too small, on average. Its competing phases and elements may have used any of our builds. Put on one zero, their energies agreed within 0.13 meV per atom in nine of ten, but about one magnetic run in fifty ended in another state."}, "notes": ["The hull is built from a list of measured and predicted phases of these elements, in the same method. Most of those were relaxed by a learned potential and then loosely by DFT, which in a few left the potential's cell as it was.", "The formation energy leaves out zero-point energy, which matters with so much hydrogen, and in our tests those of compounds rich in N–H bonds lay 0.06 to 0.19 eV per atom below their measured enthalpies.", "The cohesive energy is relative to free atoms, and not to free molecules.", "An organic compound can lie far above the hull and still keep, since its bonds change only over high barriers.", "The groups are judged by their atoms' distances, and leave out bonds to metals.", "A label such as C1 counts that element's sites, in the structure's order.", "The formation energy is relative to graphite, H₂ molecules, O₂ molecules, N₂ molecules and Cl₂ molecules.", "Our list of phases has no other structure of this formula, so none was compared.", "In a crystal of molecules, the gap in r²SCAN+rVV10 was typically 35 to 45% narrower than by G₀W₀ in our tests."], "values": {"formation_energy_eV_per_atom": -0.141, "energy_above_hull_meV_per_atom": 630, "cohesive_energy_eV_per_atom": 4.33, "band_gap_eV": 2.83, "gap_is_direct": false, "least_direct_gap_eV": 2.91, "density_g_per_cm3": 1.74, "volume_Å3_per_atom": 9.96, "magnetic_order": "none", "covalent_groups_of_non_metals_per_formula_unit": {"C11H13N3": 1, "ClO4": 2}, "dimensions_of_bonding": 0, "is_polar": true, "nearest_neighbours_Å": {"H–N": 1.02, "C–H": 1.08, "C–N": 1.34, "C–C": 1.36, "O–Cl": 1.44}, "neighbours": {"C1, C3, C6, C7 and C9": "1 H at 1.08 Å and 2 C at 1.36 to 1.41 Å (C–C–C 118 to 121°)", "C2, C8 and C10": "1 H at 1.08 Å, 1 N at 1.34 to 1.36 Å and 1 C at 1.36 to 1.38 Å (N–C–C 120°)", "C4": "2 N at 1.34 and 1.35 Å and 1 C at 1.41 Å", "C5": "3 C (1 at 1.39, 1 at 1.40 and 1 at 1.50 Å)", "C11": "2 H at 1.09 Å (106° apart), 1 N at 1.44 Å and 1 C at 1.50 Å (N–C–C 116°)", "H1, H2, H3, H6, H7, H8, H9, H10, H11 and H13": "1 C at 1.08 to 1.09 Å", "H4 and H12": "1 N at 1.02 to 1.03 Å, facing 1 O at 1.80 to 1.83 Å (N–H···O 167 to 176°)", "H5": "1 N at 1.02 Å, facing 1 O at 2.13 Å (N–H···O 141°)", "O1, O2, O3, O4, O5, O6, O7 and O8": "1 Cl at 1.44 to 1.46 Å", "N1, N2 and N3": "1 H at 1.02 to 1.03 Å and 2 C at 1.34 to 1.44 Å (C–N–C 122 to 126°)", "Cl1 and Cl2": "4 O at 1.44 to 1.46 Å"}, "lowest_mixture_of_other_formulas": [{"formula": "NH4Cl", "space_group": "P-43m", "share_of_atoms": 0.324, "formation_energy_eV_per_atom": -0.706, "structure_is_from": "the Materials Project"}, {"formula": "NH4HCO3", "space_group": "Pccn", "share_of_atoms": 0.27, "formation_energy_eV_per_atom": -0.965, "structure_is_from": "the Materials Project"}, {"formula": "CO2", "space_group": "Pa-3", "share_of_atoms": 0.203, "formation_energy_eV_per_atom": -1.384, "structure_is_from": "the Materials Project"}, {"formula": "C", "share_of_atoms": 0.203}], "energy_above_that_mixture_meV_per_atom": 630}, "structure": {"cell": {"a": 5.939, "b": 13.699, "c": 9.391, "beta": 105.31}, "sites": [["C", "2a", 0.0138, 0, 0.2945], ["C", "2a", 0.038, 0.2629, 0.9569], ["C", "2a", 0.0179, 0.7803, 0.7628], ["C", "2a", 0.1407, 0.4517, 0.5046], ["C", "2a", 0.1529, 0.3352, 0.1972], ["C", "2a", 0.1557, 0.4532, 0.6568], ["C", "2a", 0.1795, 0.3258, 0.0545], ["C", "2a", 0.1601, 0.7199, 0.8658], ["C", "2a", 0.2001, 0.0478, 0.394], ["C", "2a", 0.2059, 0.0473, 0.54], ["C", "2a", 0.3108, 0.4054, 0.3005], ["H", "2a", 0.0046, 1.0002, 0.1776], ["H", "2a", 0.0541, 0.2497, 0.8467], ["H", "2a", 0.0392, 0.7824, 0.6519], ["H", "2a", 0.0485, 0.0054, 0.6978], ["H", "2a", 0.2323, 0.6662, 0.0756], ["H", "2a", 0.2786, 0.4788, 0.2538], ["H", "2a", 0.3134, 0.3661, 0.0205], ["H", "2a", 0.302, 0.4168, 0.7312], ["H", "2a", 0.2989, 0.6762, 0.8435], ["H", "2a", 0.3343, 0.0853, 0.3574], ["H", "2a", 0.3378, 0.0836, 0.6249], ["H", "2a", 0.4261, 0.3688, 0.5266], ["H", "2a", 0.4908, 0.3881, 0.3016], ["O", "2a", 0.009, 0.7362, 0.4039], ["O", "2a", 0.1109, 0.0396, 0.8926], ["O", "2a", 0.289, 0.641, 0.3279], ["O", "2a", 0.3309, 0.8121, 0.3447], ["O", "2a", 0.3667, 0.0935, 0.1159], ["O", "2a", 0.3768, 0.9284, 0.0414], ["O", "2a", 0.3888, 0.7178, 0.5635], ["O", "2a", 0.4834, 0.5538, 0.0868], ["N", "2a", 0.0397, -0.0009, 0.5877], ["N", "2a", 0.1288, 0.7129, 1.0017], ["N", "2a", 0.2966, 0.4039, 0.4511], ["Cl", "2a", 0.2543, 0.7264, 0.4112], ["Cl", "2a", 0.3444, 0.0285, 0.9921]], "relaxed_in": "r²SCAN+rVV10", "before_relaxation": {"source": "a measured one from the Crystallography Open Database", "space_group": "P2_1", "cell": {"a": 6.07, "b": 14.175, "c": 9.529, "beta": 105.04}, "sites": [["C", "2a", 0.0134, 0, 0.2956], ["C", "2a", 0.0165, 0.2703, 0.9633], ["C", "2a", 0.0206, 0.786, 0.7573], ["C", "2a", 0.1354, 0.4543, 0.5038], ["C", "2a", 0.1372, 0.3397, 0.1997], ["C", "2a", 0.1491, 0.4555, 0.652], ["C", "2a", 0.1538, 0.3301, 0.0566], ["C", "2a", 0.162, 0.7277, 0.8575], ["C", "2a", 0.1877, 0.0475, 0.3902], ["C", "2a", 0.1936, 0.0513, 0.5308], ["C", "2a", 0.2923, 0.4099, 0.2978], ["H", "2a", 0.0059, 0.9981, 0.1969], ["H", "2a", 0.03, 0.2637, 0.8688], ["H", "2a", 0.0325, 0.7888, 0.662], ["H", "2a", 0.054, 0.0054, 0.6768], ["H", "2a", 0.248, 0.7154, 0.07], ["H", "2a", 0.254, 0.4727, 0.2587], ["H", "2a", 0.2612, 0.3655, 0.0253], ["H", "2a", 0.2706, 0.4256, 0.7164], ["H", "2a", 0.2744, 0.6929, 0.8305], ["H", "2a", 0.3009, 0.0767, 0.3563], ["H", "2a", 0.3044, 0.0877, 0.5932], ["H", "2a", 0.369, 0.3764, 0.515], ["H", "2a", 0.4483, 0.3971, 0.2953], ["O", "2a", 0.0336, 0.7405, 0.4011], ["O", "2a", 0.1295, 0.0441, 0.8952], ["O", "2a", 0.2986, 0.647, 0.3327], ["O", "2a", 0.3538, 0.8072, 0.3516], ["O", "2a", 0.3735, 0.0951, 0.1081], ["O", "2a", 0.3929, 0.9407, 0.0326], ["O", "2a", 0.396, 0.7189, 0.5599], ["O", "2a", 0.4792, 0.5638, 0.0885], ["N", "2a", 0.0398, 0.0027, 0.5847], ["N", "2a", 0.1395, 0.7206, 0.9916], ["N", "2a", 0.2818, 0.4092, 0.4467], ["Cl", "2a", 0.2727, 0.727, 0.4153], ["Cl", "2a", 0.3571, 0.0368, 0.9841]]}}, "measured": ["Measured at 295 K: a = 6.070 Å, b = 14.175 Å, c = 9.529 Å and β = 105.04° (Zhang et al., CrystEngComm, 2013; COD 7209901). The relaxed volume is 6.9% smaller. In the measured cell, the relaxed fractional coordinates put every atom but H within 0.19 Å of its measured place, and every H within 0.65 Å. A measured place of H is often rough, above all where it was found with X-rays, which hardly see H and put it too near the atom that it is bonded to. One Cl atom's 4 nearest O in the measured crystal lie at a mean of 1.42 Å, and in the relaxed one the same atoms lie at a mean of 1.45 Å. Either the calculation or the measurement may be at fault, since published coordinates are often much less sure than the cell."], "notes_on_the_results": {"notes": ["DFT reaches this structure both by itself and after a learned potential has taken the relaxation's first steps. No distortion of lower symmetry was looked for, except any that an order of spins or orbitals brings, so the crystal may be unstable against one.", "Its volume ends 7% smaller than in the measured structure from which it began. The calculation leaves out thermal and zero-point expansion.", "The strongest bonds, judged by their lengths, form separate C₁₁H₁₃N₃ and ClO₄ groups, and the shortest contact between those is H–O at 1.80 Å. Between atoms other than H it is O–N at 2.81 Å.", "No moments survive from a start with parallel spins.", "The band gap is indirect, from the zone-boundary point k = (0, 0, 0.5) to the zone-boundary point k = (0.5, 0, −0.5). The least direct gap lies at the zone-boundary point k = (0, 0, 0.5). Here k is in the reciprocal axes of the conventional cell."]}, "run_times": {"relaxation_and_ground_state": ["The learned potential PET-MAD, first guess at the structure, which DFT may not use (74 atoms): 47 s on 4 vCPUs (AMD EPYC).", "r²SCAN+rVV10 single point, 2 runs (74 atoms, 12 k-points, spin-polarised): 37 to 51 s each on 16 vCPUs (Intel Xeon).", "r²SCAN+rVV10 relaxation, 3 runs (74 atoms): from 54 s (8 k-points, 12 steps) to 77 s (12 k-points, 13 steps) on 16 vCPUs, summing to 3.1 min.", "r²SCAN+rVV10 single point with band energies, 3 runs (74 atoms, 12 k-points): from 34 s (bands at 15 k-points) to 75 s (bands at 47 k-points) on 16 vCPUs (Intel Xeon), summing to 2.9 min.", "Together these used 2.0 vCPU-hours."]}}